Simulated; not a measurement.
{"formula": "Ba2HgF8", "space_group": "Immm", "property": "electric field gradients and quadrupole couplings", "method": {"name": "r²SCAN", "program": "dft", "known_error": "These runs use the DFT code's usual PAW data, as the ground state did."}, "notes": ["The gradients are for atoms at rest. Vzz is the tensor's principal value of largest size. A coupling is the size of eQVzz/h, for the isotope's tabulated quadrupole moment Q (Stone, IAEA, INDC(NDS)-0833, 2021). A site's number counts its element's sites in the structure's order.", "Spin–orbit coupling is left out, which can move the gradients at and beside Hg. In our tests it moved some heavy elements' by next to nothing, and Bi's in Bi₂Se₃ by over half.", "We haven't compared a gradient at Hg with measurement, so the known error doesn't cover it.", "The gradients are those of the magnetic state, whose order, uneven filling of the orbitals or slight distortion can give a site a gradient or an asymmetry that the structure's symmetry forbids. Where it makes a site's atoms differ, the largest is given. An NQR line leaves out the hyperfine field of that order, which would split it.", "The remaining notes are on the crystal's structure and ground state.", "Without a U, r²SCAN can turn an insulating oxide or halide with moments into a metal.", "r²SCAN can give a metal moments that are too large, or that the real one lacks, and can choose the wrong order."], "caution": "Some of these results are doubtful; see the notes after them.", "values": {"sites": {"Ba": {"Vzz_1e21_V_per_m2": -1.78, "asymmetry": 0.26, "isotope": "137Ba", "quadrupole_coupling_size_MHz": 10.2, "highest_NQR_line_MHz": 5.14}, "Hg": {"Vzz_1e21_V_per_m2": 10.7, "asymmetry": 0.2, "Vzz_axis": "along b", "isotope": "201Hg", "quadrupole_coupling_size_MHz": 100, "highest_NQR_line_MHz": 50.5}, "F1": {"Vzz_1e21_V_per_m2": 6.08, "asymmetry": 0.31}, "F2": {"Vzz_1e21_V_per_m2": -1.81, "asymmetry": 0.12}, "F3": {"Vzz_1e21_V_per_m2": 23.9, "asymmetry": 0.03}}}, "structure": {"cell": {"a": 4.66, "b": 5.389, "c": 13.343}, "sites": [["Ba", "4i", 0, 0, 0.3318], ["Hg", "2a", 0, 0, 0], ["F", "4h", 0, 0.257, 0.5], ["F", "4j", 0.5, 0, 0.2259], ["F", "8l", 0, 0.2424, 0.1132]], "relaxed_in": "r²SCAN", "starting_structure": "a calculated one from the Alexandria database"}, "ground_state": {"method": "r²SCAN", "program": "dft", "energy_above_hull_meV_per_atom": 7, "magnetic_order": "ferrimagnetic", "kind_of_order_is_decided_in_this_method": false}, "notes_on_the_results": {"notes": ["At Ba, F1, F2 and F3, a coarser mesh of k-points may change the gradient by up to a quarter, or by 0.04 × 10²¹ V/m² where it is small.", "The remaining notes are on the crystal's structure and ground state.", "The magnetic order is undecided, since a rougher run with opposed spins, which are slight within the atomic spheres, ended near or below parallel spins and wasn't followed up."]}, "run_times": {"this_property": ["r²SCAN single point with electric field gradients, 2 runs (11 atoms, 1,125 k-points, spin-polarised): 49 s to 3.1 min each on 4 vCPUs (Intel Xeon).", "r²SCAN single point with electric field gradients on a coarser k-mesh as a check, 3 runs (11 atoms, 540 k-points, spin-polarised): 34 to 41 s each on 4 vCPUs (Intel Xeon), summing to 1.9 min.", "Together these used 23 vCPU-minutes."]}}